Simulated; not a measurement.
{"formula": "KCu3S2", "space_group": "C2/m", "property": "relaxed structure and ground state", "method": {"name": "optB86b-vdW", "program": "VASP 6.6.1", "in_general": "The crystal is relaxed with density functional theory in VASP, a plane-wave PAW code, using optB86b-vdW, a nonlocal van der Waals functional, with spin. DFT starts from a learned potential's guess (PET-MAD or PET-OMat) where that lies near the starting structure, and from the starting structure too where the guess goes far. A few collinear magnetic orders are tried wherever a moment survives, and the relaxation keeps the starting symmetry unless such an order lowers it. All this is at 0 K, for perfectly ordered crystals, without zero-point energy, spin–orbit coupling or a Hubbard U. VASP gives the energies, forces and stresses, and our own optimiser moves the atoms and the cell, with the stress corrected for the finite cutoff."}, "structure": {"cell": {"a": 14.51, "b": 3.874, "c": 8.179, "beta": 113.29}, "sites": [["K", "4i", 0.1349, 0, 0.0432], ["Cu", "4i", 0.0651, 0, 0.4111], ["Cu", "4i", 0.3098, 0, 0.5808], ["Cu", "4i", 0.4058, 0, 0.359], ["S", "4i", 0.1944, 0, 0.6972], ["S", "4i", 0.4778, 0, 0.7639]], "relaxed_in": "optB86b-vdW", "starting_structure": "a measured one from the Crystallography Open Database", "before_relaxation": {"space_group": "C2/m", "cell": {"a": 14.773, "b": 3.946, "c": 8.182, "beta": 113.5}, "sites": [["K", "4i", 0.1346, 0, 0.0433], ["Cu", "4i", 0.0606, 0, 0.4021], ["Cu", "4i", 0.3116, 0, 0.5735], ["Cu", "4i", 0.4036, 0, 0.3564], ["S", "4i", 0.1953, 0, 0.6847], ["S", "4i", 0.4796, 0, 0.7605]]}}, "values": {"volume_Å3_per_atom": 17.59, "density_g_per_cm3": 4.62, "formation_energy_eV_per_atom": -0.522, "band_gap_eV": 0.49, "least_direct_gap_eV": 0.57, "magnetic_order": "none"}, "measured": ["Measured at an unlisted temperature: a = 14.773 Å, b = 3.946 Å, c = 8.182 Å and β = 113.50° (Zeitschrift für Naturforschung B 32, 11, 1977; COD 7221193). The relaxed volume is 3.5% smaller. In the measured cell, the relaxed fractional coordinates put every atom within 0.11 Å of its measured place."], "notes_on_the_results": {"notes": ["Relaxed KCu₃S₂: space group C2/m, 12 atoms in the primitive cell, 17.59 Å³ per atom, 4.62 g/cm³", "Neighbours: K has 7 S at 3.17 to 3.31 Å. Cu1 has 3 S (2 at 2.34 and 1 at 2.35 Å) and 7 Cu at 2.61 to 2.92 Å. Cu2 has 2 S at 2.23 and 2.30 Å (120° apart) and 5 Cu (2 at 2.59, 2 at 2.64 and 1 at 2.69 Å) [2 more S at 2.97 Å]. Cu3 has 3 S (1 at 2.28 and 2 at 2.36 Å) and 6 Cu at 2.61 to 2.92 Å [1 more S at 3.05 Å]. S1 has 4 Cu (1 at 2.23, 1 at 2.35 and 2 at 2.36 Å) and 3 K (2 at 3.20 and 1 at 3.27 Å). S2 has 4 Cu (1 at 2.28, 1 at 2.30 and 2 at 2.34 Å) and 4 K (2 at 3.17 and 2 at 3.31 Å) [SCu₄K₄ square antiprism]. The shortest K–Cu distance is 3.45 Å and K–K 3.69 Å.", "Formation energy: −0.522 eV per atom, from bcc K (space group Im-3m), fcc Cu (space group Fm-3m) and orthorhombic S₈ (space group Fddd).", "Magnetism: no moments survive from a start with parallel spins.", "Band gap (optB86b-vdW): 0.49 eV, indirect, from the zone-boundary point k = (1, 0, −0.5) to Γ. The least direct gap is 0.57 eV, at Γ. Here k is in the reciprocal axes of the conventional cell."]}, "run_times": {"this_calculation": ["VASP, optB86b-vdW single point, 3 runs (12 atoms): from 55 s (24 k-points, spin-polarised, light settings) to 2.7 min (108 k-points) on 16 vCPUs (AMD EPYC), summing to 5.0 min.", "The learned potential PET-OMat, finite-difference Hessian to precondition DFT's relaxation (12 atoms): 9 s on 4 vCPUs (Intel Xeon).", "VASP, optB86b-vdW relaxation (12 atoms, 48 k-points, 3 steps): 2.1 min on 16 vCPUs (AMD EPYC).", "VASP, optB86b-vdW single point with band energies (12 atoms, 108 k-points, bands at 200 k-points): 4.8 min on 16 vCPUs (AMD EPYC).", "Together these used 3.2 vCPU-hours."]}}